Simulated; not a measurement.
{"formula": "Rb2NpCl8", "space_group": "C2/m", "property": "magnetic ground state among collinear orders", "method": {"name": "r²SCAN+U (U = 1 eV on Np)", "program": "dft", "known_error": "Our tests don't give its error for the magnetic order of a compound of Np or Pu, and it can choose the wrong order, or give one to a crystal that really has none."}, "notes": ["The moments are spins alone, and a site's is that within a sphere whose radius is about 0.4 of its atom's shortest bond.", "The values with spin–orbit coupling rest on a further run, with no atom moved and the spins started along c. All the others leave it out. A small change in an actinide's spin doesn't show that the coupling matters little.", "The moments on neptunium are the spins alone, without the orbital moment, which opposes the spin and is usually as large or larger. The real moments on neptunium, and their order, may be quite different, or they may vanish."], "caution": "Some of these results are doubtful; see the notes after them.", "values": {"magnetic_order": "ferromagnetic", "kind_of_order_is_decided_in_this_method": false, "net_moment_μB_per_formula_unit": 3.0, "magnetisation_T": 0.074, "site_moments_μB": {"Np": 2.87}, "with_spin_orbit": {"sizes_of_spin_moments_μB": {"Np": 2.73}, "net_spin_moment_μB_per_formula_unit": 2.88}, "without_it_on_the_same_k_points": {"sizes_of_spin_moments_μB": {"Np": 2.87}, "net_spin_moment_μB_per_formula_unit": 3.0}}, "structure": {"cell": {"a": 14.252, "b": 9.295, "c": 8.625, "beta": 124.69}, "sites": [["Rb", "4i", 0.2182, 0, 0.6025], ["Np", "2a", 0, 0, 0], ["Cl", "4i", 0.0616, 0, 0.7674], ["Cl", "4i", 0.4145, 0, 0.4161], ["Cl", "8j", 0.1534, 0.1936, 0.2174]], "relaxed_in": "r²SCAN+U (U = 1 eV on Np)", "starting_structure": "a calculated one from the Alexandria database"}, "ground_state": {"method": "r²SCAN+U", "program": "dft", "energy_above_hull_meV_per_atom": 30}, "notes_on_the_results": {"notes": ["The magnetic order is undecided, since the lowest states are too close to rank with confidence. One of them has opposed spins and no net moment, and the values are for another. The spins lie 8.5 Å or more apart and hardly couple, so they would be paramagnetic at all but the lowest temperatures.", "No state is clearly lower than this one, of those found from seven collinear starts. With the full k-points, and relaxed only where that promised a gain, the best other state, in which the share of Np–Np pairs that are opposed is none at 8.51 Å and all at 8.63 Å, lies 0.1 meV per Np lower. That is so slight that parallel spins are shown by convention. The gap depends on the order: in r²SCAN+U and on the same k-points, another state, with opposed spins and no net moment, has a gap that is 0.08 eV wider.", "The electrons with a U may settle in several states, and this is the lowest that a search found in this cell. A run that starts from free atoms' orbitals, with high parallel spins, ends instead in another insulating state. That lies 15 meV per atom above the lowest state that a search of the orbitals finds, with both on a starting guess that a learned potential had relaxed and DFT hadn't."]}}